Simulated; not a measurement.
{"film": "amorphous In–Ga oxide (In:Ga = 1:5)", "defect": "one added F", "series": "Added F atoms in amorphous In–Ga oxide (In:Ga = 1:5), from site to site", "method": "Plane-wave PAW DFT in our DFT code, at the one k-point (¼, ¼, ¼) and at the film's own fixed lattice. r²SCAN found the structures, with the middle of a smooth cutoff at 330 eV in the searches and then at 540 eV. HSE06, DD-PBE0 and HISS are single points at those structures, at 510 eV. DD-PBE0 has 1/ε∞ = 0.298 of exact exchange, by the film's calculated ε∞, and HISS is a double range-separated hybrid. An even number of electrons was relaxed without spin, and then tested for a lower magnetic state in r²SCAN, but not in the hybrids. \"HSE06, relaxed\" is no single point, but has each structure converged again in HSE06. At each charge DFT relaxed starting structures about the site. Where a first round of those gave a form of the wanted sort, with an even number of electrons, a learned potential proposed more. The lowest form of that sort was taken, which needn't be the lowest in the cell. Where hops were searched, it then settled, step by step, into any lower minimum that it reaches with its charge kept, either over less than 0.2 eV or, if that minimum is no hop away, by a way no higher than its lowest hop. The film wasn't annealed about it. Only the ion F⁻ was searched, between the film's atoms or in the place of an O that it pushes out. The first starts lay within about 3.5 Å of the chosen O, and were followed wherever they relaxed to. A formation energy has the Fermi level at the same method's conduction edge, counts F from ½F₂ at rest, and has Kumagai and Oba's correction for a charge's images. The edges are from a 2×2×2 mesh through Γ. Electrons that spread over more than a quarter of the atoms are the band's, and give no value. Atoms' charges and spins, lengths and harmonic wavenumbers are r²SCAN's, the last with all but the defect's own atoms held. A free energy adds the ideal gases, those atoms' modes and an O₂'s spin states, less the chosen O's three modes for each O of the film that those atoms include or replace, and no other change in the film's vibrations or edges. To see whether the glass itself had relaxed, each of r²SCAN's forms was undone and relaxed, which can miss a gain. A form one hop away wasn't, and may include one. It's the end of a hop that was recorded, and others may end lower. In, Ga and Zn count as bonded to O, F or N within 2.65, 2.35 and 2.5 Å, and to Cl within 0.35 more. Two anions are bonded within 2.1 Å, or 2.3 with Cl. A metal's count of O leaves out an added O₂. Its bond to O is broken or made if it passes that length by 0.15 Å on both sides. Coordinates are in Å from the middle of the defect's anions, or from the O that has most of a lone hole, as are a form's distances to the chosen site and to other forms. The film's change leaves out any atom that is added or taken out, with its bonds.", "film's_making": "The film is modelled by 8 cubic, periodic and stoichiometric cells of 180 atoms, with no surface and no hydrogen of their own. A learned potential cooled each from a melt, at 10 K/ps from 1,900 to 700 K, at no pressure. r²SCAN relaxed the cells to zero pressure, though a cube keeps a shear stress of about 1 GPa, and aged them: it put a vacancy (neutral, and +2) or a proton at each O, or a hydride beside each metal atom, relaxed, undid that and relaxed again, and kept any form that was over 0.04 eV lower with no O–O or metal–metal bond. A wider search can still find lower ones. A sputtered or ALD film isn't made so, and its structure may differ.", "known_errors": "At 30 sites of ten such defects in three compositions, r²SCAN's search was repeated with up to twice the starts and other random shakes. Of their 55 forms, 51 kept their energy within 0.05 eV. The other four differed by 0.3 to 0.5 eV (20 to 35% of r²SCAN's mean gap), two each way, so a search can miss a lower form. In cells four times as large, relaxed again in r²SCAN at the lower cutoff and with no new search, 55 formation energies moved by 0.13 eV, and 39 levels by 0.12 (root mean squares; both about 9% of that gap). Those of charged added O, of two holes and of two trapped electrons moved by up to 0.5. At the same structures, 16 r²SCAN levels differed in VASP by 0.04 eV, and 47 formation energies by 0.08 (root mean squares; 3 and 6% of that gap).", "lab_check": "No energy or level of this defect in an amorphous film was compared with a measurement, so those and their trends with composition are unchecked. In crystals, the enthalpies of making ZnF₂ and GaF₃ from their metals' oxides and F₂, with O₂ given off, were compared with measured ones, at 298 K and with r²SCAN's harmonic modes. HSE06's were 2.5% off (0.05 eV for each F; a root mean square), within our bar of 0.2 eV, r²SCAN's and DD-PBE0's 3%, and HISS's 6%. HSE06's gap of amorphous InGaZnO₄ is 21% under measured ones, and DD-PBE0's and HISS's are 8 to 9% over.", "cell": {"atoms": "In12 Ga60 O108", "side_Å": 12.94, "film's_density_g/cm³": 5.5}, "site": "cell 7, site 94, an O that was chosen at random, apart from its cell's others", "cell's_gap_eV": {"r²SCAN": 2.04, "HSE06": 3.14, "DD-PBE0": 4.32, "HISS": 4.13, "HSE06, relaxed": 3.17}, "calculated_static_permittivity_in_the_correction": 11.8, "charges": [{"charge": "−1", "starting_structures": "45", "it_is": "a fluoride ion", "its_anions": [{"atom": "F", "its_metals_(and_how_many_O_each_has)": "Ga at 1.98 Å (4 O), Ga at 2.01 Å (4 O)", "Bader_charge_e": -0.8}], "from_the_chosen_site_Å": 4.19, "film's_change": {"furthest_move": "O by 0.45 Å"}, "atoms_within_3.5_Å_xyz": "F 0.00 0.00 0.00; Ga 0.02 -1.84 -0.74; Ga 1.45 0.90 1.06; O -0.03 0.88 2.39; O 0.76 -0.92 -2.28; O -0.88 -2.28 0.85; O 2.66 -0.27 0.16; O 1.44 2.39 -0.15; O -0.68 1.94 -2.14; Ga -0.28 2.90 -0.66; O -1.66 2.47 0.60; Ga 2.57 -0.46 -1.78; O 1.58 -2.73 -0.27; O -2.97 0.35 1.29; Ga -2.55 -1.52 1.33; Ga 0.18 0.62 -3.20; Ga -1.81 1.34 2.41; Ga -0.01 -2.27 2.51; O -2.99 -1.57 -0.52", "its_own_atoms'_wavenumbers_cm⁻¹": [381, 277, 252], "formation_energy_eV": {"r²SCAN": -3.29, "HSE06": -3.27, "DD-PBE0": -3.81, "HISS": -3.85, "HSE06, relaxed": -3.3}, "of_which_the_images'_correction_in_r²SCAN_eV": 0.12, "to_add_for_a_free_energy_eV": {"against": "1 bar of F₂", "100 °C": 0.33, "250 °C": 0.46}}], "note_on_the_runs": "A run of rough relaxations has up to four, with the time of all and the steps of the longest.", "run_times": ["rough r²SCAN relaxations of a search, in our DFT code, 13 runs (180 to 181 atoms): 97 to 978 s each on 4 vCPUs (AMD EPYC, Intel Xeon).", "relaxations with a learned potential, and not DFT (181 atoms): 8 s on one shared H100.", "r²SCAN relaxation and single point, in our DFT code (181 atoms): 257 s on 8 vCPUs (AMD EPYC).", "single points in HSE06, DD-PBE0, HISS, with the search for lower states, in our DFT code (181 atoms): 67 s on one H100.", "HSE06 relaxation and single point, in our DFT code (181 atoms): 22 s on one H100.", "r²SCAN force constants by finite differences, in our DFT code, 2 runs (180 to 181 atoms): 276 to 279 s each on 8 vCPUs (AMD EPYC, Intel Xeon).", "the molecule F₂ in each method, with its modes, in our DFT code (2 atoms): 280 s on 8 vCPUs (Intel Xeon).", "rough r²SCAN relaxations of a search, in our DFT code (180 atoms): 9 s on one H200.", "r²SCAN relaxation and single point, in our DFT code (180 atoms): 15 s on one H200.", "single points in HSE06, DD-PBE0, HISS, with the search for lower states, in our DFT code (180 atoms): 36 s on one H200.", "HSE06 relaxation and single point, in our DFT code (180 atoms): 20 s on one H200.", "single points in r²SCAN, HSE06, DD-PBE0, HISS, with the search for lower states, in our DFT code (180 atoms): 120 s on one H200.", "single points in HSE06, with the search for lower states, in our DFT code (180 atoms): 35 s on one H200."]}